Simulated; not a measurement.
{"formula": "Cs2TlInCl6", "space_group": "Fm-3m", "property": "spin–orbit splittings at the band edges", "method": {"name": "r²SCAN with spin–orbit coupling", "program": "dft", "known_error": "In our tests on 11 semiconductors with no atom heavier than tellurium, r²SCAN's split-off energies were typically 5% under the measured ones (in Carrier and Wei, arXiv:cond-mat/0403409), while its gaps are usually too narrow, and its spin splittings have had only one test against measurement (Sakano et al., arXiv:1205.3005)."}, "notes": ["The bands, and so the gap, were made self-consistent with spin–orbit coupling, with no atom moved.", "The crystal has an inversion, which with time reversal keeps every level twofold, so no band's spins are split.", "The remaining notes are on the crystal's structure and ground state.", "Without spin–orbit coupling, the gap in r²SCAN+rVV10 of a halide of Tl or Pb is typically about 10% too narrow."], "values": {"r²SCAN_gap_without_the_coupling_eV": 2.79, "r²SCAN_gap_with_the_coupling_eV": 2.71, "valence_top_at": "X", "conduction_bottom_at": "L", "valence_spin_splitting_meV": 0, "valence_spin_splitting_coefficient_α_eV_Å": 0, "conduction_spin_splitting_meV": 0, "conduction_spin_splitting_coefficient_α_eV_Å": 0}, "structure": {"cell": {"a": 10.981}, "sites": [["Cs", "8c", 0.25, 0.25, 0.25], ["Tl", "4a", 0, 0, 0], ["In", "4b", 0.5, 0.5, 0.5], ["Cl", "24e", 0.271, 0, 0]], "relaxed_in": "r²SCAN+rVV10", "starting_structure": "a calculated one from the Materials Project"}, "ground_state": {"method": "r²SCAN+rVV10", "program": "dft", "energy_above_hull_meV_per_atom": 18, "magnetic_order": "none"}, "notes_on_the_results": {"notes": ["Without the coupling, neither edge is a threefold level that lies clear of the other bands, so no split-off energy is given."]}, "run_times": {"this_property": ["r²SCAN single point, 2 runs (10 atoms): 4 s (3×3×3 k-mesh) and 4 s (5×5×5 k-mesh) on 4 vCPUs (AMD EPYC).", "r²SCAN single point with band energies, 3 runs (10 atoms, 3×3×3 k-mesh): from 8 s (bands at 15 k-points) to 10 s (bands at 22 k-points) on 4 vCPUs (Intel Xeon), summing to 27 s.", "r²SCAN+SOC single point with band energies (10 atoms, 3×3×3 k-mesh, with a search for the band edges over many further k-points): 5 s on 16 vCPUs (AMD EPYC).", "Together these used 3.7 vCPU-minutes."]}}